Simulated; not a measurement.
{"material": "amorphous Si₈₄Zr₁₆ oxynitride with 7% N", "family": "silicate glasses and oxynitrides", "design": {"base": "Si", "second": "Zr", "second_percent": 16, "third": null, "third_percent": 0, "fourth": null, "fourth_percent": 0, "nitrogen": 7}, "nominal_atomic_percent": {"N": 4.61, "O": 61.29, "Si": 28.65, "Zr": 5.46}, "method": "One cell of this glass, which learned potentials quenched from the melt and DFT then relaxed. One cell's values scatter about the glass's. Springs kept the hot anions from pairing. So fast a quench leaves more disorder than a real glass has, and the composition may really crystallise or unmix. VASP then calculated the cells in r²SCAN+rVV10 at one k-point, without spin. A cell counts as relaxed if no force is over 0.15 eV/Å. A learned potential proposes how the ions follow a strain or a field, and directions in which it slides are pinned. That can leave one cell's modulus a fifth too high. The moduli are Voigt's averages, an upper bound. Neighbours are counted within 1.32 times the cation's usual distance to its three nearest anions, and their means are over the cations. The mean bond length averages each kind of bond's median. The formation energy is from the elements' crystals and molecules, whose runs had their own cutoff and k-meshes, with no correction. The electrons' responses are plain r²SCAN's. The spectrum is of independent electrons on a finer mesh, with the empty bands raised by HSE06's shift. Tauc's line is fitted where α is 30,000 to 200,000 per cm, and no gap is given where it ends well below the cells' lowest transitions. The index is at 633 nm, from ε∞ in a finite field, with that spectrum's dispersion.", "check_against_measurements": {"summary": "Against measurements on dense films and bulk glasses of oxides and oxynitrides, this method's mean error, and its root-mean-square error in a change, were: density 1% low and 5% (45 cases); Young's modulus 18% low and 21% (29 cases); index 1% high and 3% (34 cases); dielectric constant κ 3% low and 37% (76 cases); Tauc gap 13% low and 23% (31 cases, and 1 with no value). Over amorphous materials of all sorts, they were 1% high and 2% for 50 bond lengths, and 1% high and 13% for 53 coordination numbers. No formation energy or thermal conductivity was compared.", "properties": {"density": {"bar": "met", "least_change_taken_as_resolved": "12%"}, "Young's modulus": {"bar": "missed, with an error in a change of 21% (23% among films), against a bar of 11% and 64% for predicting no change", "least_change_taken_as_resolved": "26%"}, "refractive index": {"bar": "missed, with an error in a change of 4.1% among films, against a bar of 3.5% and 19% for predicting no change", "least_change_taken_as_resolved": "7%"}, "dielectric constant κ": {"bar": "missed, with an error in a change of 37% (45% among films), against a bar of 15% and 90% for predicting no change", "least_change_taken_as_resolved": "57%"}, "Tauc gap": {"bar": "missed, with an error in a change of 23%, against a bar of 9% and 39% for predicting no change", "least_change_taken_as_resolved": "26%"}, "mean bond length": {"bar": "missed, with an error in a change of 2.7% among films, against a bar of 2% and 22% for predicting no change", "least_change_taken_as_resolved": "4%"}, "mean coordination number": {"bar": "missed, with an error in a change of 13% (15% among films), against a bar of 10% and 69% for predicting no change", "least_change_taken_as_resolved": "17%"}}}, "atoms_in_the_cell": {"N": 6, "O": 61, "Si": 29, "Zr": 6}, "density_g_per_cm3": 2.943, "youngs_modulus_gpa": 92.872, "mean_coordination": 4.257, "mean_bond_length_angstrom": 1.732, "formation_energy_ev_per_atom": -2.881, "static_dielectric_constant": 5.82, "refractive_index": 1.662, "tauc_gap_ev": 4.595, "bulk_modulus_gpa": 64.902, "shear_modulus_gpa": 36.81, "electronic_dielectric_constant": 2.707, "hse06_gap_between_levels_at_gamma_ev": 3.706, "failures": [], "structure_from_the_learned_potential": {"cubic_cell_side_angstrom": 11.112, "positions_angstrom": {"N": [[4.57, 10.751, 8.699], [6.098, 1.843, 8.0], [8.307, 5.166, 1.862], [2.13, 3.499, 0.322], [7.502, 6.617, 9.531], [4.089, 3.544, 9.284]], "O": [[3.317, 6.383, 5.464], [5.66, 8.596, 5.174], [7.439, 7.997, 7.199], [8.083, 10.499, 1.385], [0.673, 7.747, 9.827], [9.883, 4.654, 9.734], [6.97, 3.539, 6.082], [8.454, 1.495, 6.437], [10.581, 9.467, 0.445], [0.363, 9.373, 7.76], [4.443, 4.581, 6.971], [4.96, 10.925, 6.207], [5.255, 7.999, 8.871], [8.265, 2.262, 1.917], [1.797, 9.985, 1.869], [4.041, 10.172, 0.327], [3.677, 1.944, 7.045], [9.874, 7.273, 8.107], [8.214, 3.157, 8.473], [8.843, 10.858, 10.123], [6.312, 0.42, 10.707], [3.958, 2.88, 2.193], [4.34, 4.079, 4.452], [3.681, 5.428, 1.621], [0.623, 0.778, 7.329], [7.913, 7.472, 3.642], [10.496, 8.961, 3.248], [9.886, 0.391, 3.184], [7.662, 10.702, 4.736], [0.39, 11.047, 9.822], [0.687, 2.861, 5.132], [0.78, 7.469, 1.535], [7.072, 3.735, 0.116], [10.462, 3.885, 7.188], [1.962, 3.831, 7.356], [4.225, 1.566, 10.743], [5.409, 6.862, 2.964], [10.377, 1.034, 0.789], [3.552, 8.044, 1.619], [0.812, 5.326, 5.512], [1.146, 10.308, 5.299], [1.501, 1.417, 3.209], [1.802, 4.115, 2.978], [2.098, 1.782, 9.289], [10.577, 2.922, 2.752], [3.983, 10.275, 3.056], [9.803, 10.407, 6.108], [6.31, 3.721, 2.806], [5.522, 6.873, 0.27], [8.182, 5.579, 7.097], [10.573, 2.22, 9.185], [5.403, 1.58, 3.99], [9.712, 7.083, 0.26], [7.337, 10.481, 7.369], [8.384, 5.071, 4.551], [10.259, 6.366, 3.295], [1.305, 7.526, 4.286], [6.888, 9.012, 10.652], [1.343, 7.182, 7.138], [6.022, 5.899, 5.429], [6.489, 9.321, 2.969]], "Si": [[7.524, 10.442, 10.974], [4.685, 0.005, 10.324], [4.499, 5.262, 5.526], [11.066, 7.933, 0.187], [6.279, 7.911, 3.813], [2.964, 2.704, 10.312], [8.706, 5.978, 3.27], [7.392, 5.062, 5.807], [6.225, 7.604, 10.092], [3.523, 3.456, 7.669], [4.776, 0.834, 7.508], [9.822, 3.514, 8.622], [1.71, 6.647, 5.625], [0.671, 1.208, 8.885], [4.53, 6.774, 1.573], [10.307, 10.897, 10.865], [7.425, 2.473, 7.203], [8.32, 11.013, 6.238], [3.357, 9.634, 1.704], [0.281, 7.836, 8.22], [8.272, 6.916, 8.014], [0.218, 7.53, 3.067], [7.487, 3.695, 1.738], [4.989, 3.022, 3.406], [9.756, 1.687, 2.135], [2.85, 4.003, 1.699], [0.906, 2.89, 3.52], [0.716, 3.941, 6.326], [0.242, 10.487, 6.618]], "Zr": [[5.825, 9.153, 7.32], [8.61, 5.562, 10.9], [0.803, 10.732, 3.395], [8.575, 9.779, 3.114], [5.87, 2.672, 9.875], [5.456, 10.749, 4.245]]}}, "structure_relaxed_by_dft": {"cubic_cell_side_angstrom": 11.097, "positions_angstrom": {"N": [[4.561, 10.748, 8.685], [6.095, 1.833, 7.984], [8.288, 5.16, 1.862], [2.095, 3.46, 0.337], [7.505, 6.626, 9.507], [4.085, 3.517, 9.289]], "O": [[3.326, 6.38, 5.453], [5.648, 8.575, 5.155], [7.445, 7.991, 7.156], [8.058, 10.497, 1.381], [0.678, 7.755, 9.822], [9.884, 4.656, 9.738], [6.959, 3.529, 6.07], [8.461, 1.494, 6.429], [10.558, 9.464, 0.469], [0.344, 9.369, 7.739], [4.446, 4.592, 6.985], [4.958, 10.904, 6.196], [5.241, 7.981, 8.845], [8.238, 2.261, 1.913], [1.79, 9.979, 1.825], [4.063, 10.138, 0.332], [3.679, 1.957, 7.012], [9.879, 7.254, 8.086], [8.197, 3.156, 8.471], [8.835, 10.845, 10.1], [6.3, 0.44, 10.684], [3.924, 2.856, 2.208], [4.328, 4.064, 4.468], [3.688, 5.394, 1.596], [0.597, 0.788, 7.309], [7.913, 7.455, 3.63], [10.485, 8.946, 3.249], [9.867, 0.387, 3.182], [7.638, 10.691, 4.727], [0.399, 11.026, 9.814], [0.684, 2.873, 5.133], [0.792, 7.463, 1.538], [7.056, 3.739, 0.11], [10.445, 3.887, 7.194], [1.962, 3.839, 7.359], [4.203, 1.555, 10.74], [5.419, 6.829, 2.944], [10.356, 1.045, 0.792], [3.548, 8.013, 1.619], [0.808, 5.341, 5.525], [1.172, 10.299, 5.283], [1.483, 1.423, 3.198], [1.793, 4.127, 2.984], [2.096, 1.778, 9.256], [10.545, 2.93, 2.76], [3.959, 10.24, 3.06], [9.796, 10.388, 6.054], [6.277, 3.724, 2.794], [5.53, 6.852, 0.266], [8.171, 5.562, 7.099], [10.546, 2.204, 9.182], [5.396, 1.575, 3.995], [9.691, 7.091, 0.28], [7.339, 10.464, 7.365], [8.392, 5.058, 4.553], [10.263, 6.344, 3.297], [1.316, 7.528, 4.283], [6.861, 9.014, 10.621], [1.374, 7.194, 7.139], [6.024, 5.892, 5.416], [6.484, 9.299, 2.957]], "Si": [[7.513, 10.437, 10.952], [4.667, 0.003, 10.31], [4.501, 5.258, 5.531], [11.055, 7.932, 0.196], [6.273, 7.884, 3.801], [2.945, 2.691, 10.307], [8.707, 5.964, 3.269], [7.391, 5.051, 5.801], [6.216, 7.593, 10.067], [3.523, 3.458, 7.674], [4.76, 0.834, 7.489], [9.807, 3.511, 8.627], [1.721, 6.654, 5.624], [0.666, 1.201, 8.869], [4.529, 6.745, 1.562], [10.295, 10.888, 10.856], [7.421, 2.467, 7.191], [8.313, 10.997, 6.221], [3.35, 9.605, 1.694], [0.296, 7.836, 8.214], [8.274, 6.917, 7.993], [0.225, 7.518, 3.069], [7.462, 3.697, 1.735], [4.968, 3.015, 3.409], [9.729, 1.687, 2.143], [2.829, 3.987, 1.696], [0.895, 2.9, 3.521], [0.713, 3.949, 6.331], [0.244, 10.478, 6.589]], "Zr": [[5.818, 9.133, 7.298], [8.599, 5.569, 10.887], [0.814, 10.711, 3.377], [8.564, 9.762, 3.112], [5.878, 2.642, 9.855], [5.443, 10.728, 4.233]]}}, "run_times": ["melt and quench on the learned potential PET-MAD-S 1.6 (with VASP's single points, to correct its pressure), 6 runs (97 to 105 atoms): 2,674 to 5,400 s each on 4 vCPUs (AMD EPYC, Intel Xeon).", "r²SCAN+rVV10 relaxation in VASP, 6 runs (97 to 105 atoms): 211 to 771 s each on 16 vCPUs (AMD EPYC, Intel Xeon).", "r²SCAN response to a field in VASP, 4 runs (97 to 102 atoms): 866 to 2,242 s each on 16 vCPUs (AMD EPYC).", "r²SCAN response to a field in VASP (again, by damped steps, as the Born charges had missed their sum rule), 3 runs (97 atoms): 1,532 to 2,454 s each on 16 vCPUs (AMD EPYC, Intel Xeon).", "r²SCAN+rVV10 force constants in VASP, 4 runs (97 to 102 atoms): 476 to 696 s each on 16 vCPUs (AMD EPYC).", "r²SCAN+rVV10 elastic constants in VASP, 6 runs (97 to 105 atoms): 526 to 1,391 s each on 16 vCPUs (AMD EPYC, Intel Xeon).", "HSE06 levels in VASP, 4 runs (97 to 102 atoms): 143 to 229 s each on 16 vCPUs (AMD EPYC, Intel Xeon).", "r²SCAN optical spectrum in VASP, 4 runs (97 to 102 atoms): 311 to 644 s each on 16 vCPUs (AMD EPYC)."]}